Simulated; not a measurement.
{"formula": "RbAu2In2", "space_group": "C2/m", "property": "Mössbauer parameters", "of": {"nucleus": "197Au"}, "method": {"name": "r²SCAN", "program": "dft", "known_error": "Those of linear gold(I) were 11 to 38% too small, and those of square-planar gold(III) up to 1.9 mm/s off, most of all where the measured one is near zero."}, "notes": ["Spin–orbit coupling is left out, which can move the gradients at and beside Au and In. In our tests it moved some heavy elements' by next to nothing, and Bi's in Bi₂Se₃ by over half.", "The line was fitted to shifts from −1.47 to +2.45 mm/s, so one outside that range may be further off."], "structure": {"cell": {"a": 11.59, "b": 4.833, "c": 5.251, "beta": 109.58}, "sites": [["Rb", "2a", 0, 0, 0], ["Au", "4i", 0.2549, 0, 0.8349], ["In", "4i", 0.3497, 0, 0.4089]], "relaxed_in": "r²SCAN", "starting_structure": "a calculated one from the Alexandria database"}, "values": {"sites": {"Au": {"isomer_shift_mm_per_s": null, "quadrupole_splitting_mm_per_s": 2.87, "Vzz_1e21_V_per_m2": 27.1, "asymmetry": 0.05, "Vzz_axis": "at 65° to its shortest bond (to In)"}}}, "ground_state": {"method": "r²SCAN", "program": "dft", "energy_above_hull_meV_per_atom": 9, "magnetic_order": "none"}, "notes_on_the_results": {"notes": ["The parameters are for atoms at rest. Velocities are for the γ ray of 77.3 keV. The splitting has the sign of eQVzz, for the ground level's tabulated quadrupole moment Q of +547 mb (Stone, IAEA, INDC(NDS)-0833, 2021).", "At Au the isomer shift comes out as +4.04 mm/s.", "By Löwdin's projections in the DFT code, Au's d orbitals hold 9.72 electrons, and dxy + dx²−y² − (dxz + dyz)/2 − dz² is −0.07, with z along the axis of Vzz. These counts move charge from anions to cations, so they compare only between sites with like neighbours, and to about 0.03 electron. A positive imbalance makes Vzz more positive, but uneven p orbitals, which aren't counted, often outweigh it.", "The isomer shift is against a source in Pt, from the density at the nucleus by a straight line that is fitted to the measured shifts of 12 sites. It misses those by nearly a fifth of their range, so the shift isn't given as a value."]}, "run_times": {"this_property": ["r²SCAN single point with electric field gradients (5 atoms, 3,072 k-points): 94 s on 4 vCPUs (Intel Xeon).", "r²SCAN single point with electric field gradients on a coarser k-mesh as a check (5 atoms, 1,350 k-points): 42 s on 4 vCPUs (Intel Xeon).", "r²SCAN single point (5 atoms, 640 k-points): 41 s on 4 vCPUs (Intel Xeon).", "Together these used 12 vCPU-minutes."]}}